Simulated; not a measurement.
{"formula": "Li2AgPb", "space_group": "F-43m", "property": "relaxed structure and formation energy", "method": {"name": "r²SCAN", "program": "dft", "known_error": "On alloys and other crystals with few anions or none in our tests, it missed measured formation enthalpies by 0.05 eV per atom and volumes by 1.5% on average. Its competing phases and elements may have used one too. Put on one zero, their energies agreed within 0.13 meV per atom in nine of ten, but about one magnetic run in fifty ended in another state."}, "notes": ["A learned potential took the relaxation's first steps, and DFT finished it. No distortion of lower symmetry was looked for, except any that an order of spins or orbitals brings, so the crystal may be unstable against one.", "The values with spin–orbit coupling rest on a further run, with no atom moved. All the others leave it out.", "The hull is built from a list of measured and predicted phases of these elements, in the same method. Most of those were relaxed by a learned potential and then loosely by DFT, which in a few left the potential's cell as it was.", "In our tests the cohesive energies of 22 transition metals missed by 0.4 eV per atom on average, and a compound carries its elements' errors in proportion.", "Without spin–orbit coupling, which lowers free atoms of Tl, Pb, Bi and Po, the cohesive energy is too high.", "The states at the Fermi level are averaged over about 0.1 eV.", "A label such as Li1 counts that element's sites, in the structure's order.", "The formation energy is relative to bcc Li, fcc Ag and fcc Pb."], "structure": {"cell": {"a": 6.69}, "sites": [["Li", "4a", 0, 0, 0], ["Li", "4c", 0.25, 0.25, 0.25], ["Ag", "4b", 0.5, 0.5, 0.5], ["Pb", "4d", 0.75, 0.75, 0.75]], "relaxed_in": "r²SCAN", "before_relaxation": {"source": "a measured one from the Crystallography Open Database", "space_group": "F-43m", "cell": {"a": 6.678}, "sites": [["Li", "4a", 0, 0, 0], ["Li", "4c", 0.25, 0.25, 0.25], ["Ag", "4b", 0.5, 0.5, 0.5], ["Pb", "4d", 0.75, 0.75, 0.75]]}}, "values": {"formation_energy_eV_per_atom": -0.297, "energy_above_hull_meV_per_atom": 0, "cohesive_energy_eV_per_atom": 2.51, "band_gap_eV": 0.0, "states_at_fermi_level_per_eV_per_atom": 0.26, "unenhanced_sommerfeld_coefficient_mJ_per_K2_per_mol_of_atoms": 0.62, "density_g_per_cm3": 7.3, "volume_Å3_per_atom": 18.71, "magnetic_order": "none", "formation_energy_with_spin_orbit_eV_per_atom": -0.305, "band_gap_with_spin_orbit_eV": 0.0, "states_at_fermi_level_with_spin_orbit_per_eV_per_atom": 0.27, "dimensions_of_bonding": 3, "is_polar": false, "nearest_neighbours_Å": {"Li–Ag": 2.9, "Li–Li": 2.9, "Li–Pb": 2.9}, "neighbours": {"Li1": "4 Li at 2.90 Å, 4 Pb at 2.90 Å and 6 Ag at 3.34 Å", "Li2": "4 Li at 2.90 Å, 4 Ag at 2.90 Å and 6 Pb at 3.34 Å", "Ag": "10 Li (4 at 2.90 and 6 at 3.34 Å) and 4 Pb at 2.90 Å", "Pb": "10 Li (4 at 2.90 and 6 at 3.34 Å) and 4 Ag at 2.90 Å"}, "lowest_mixture_of_other_formulas": [{"formula": "Li13Pb5", "space_group": "P-3m1", "share_of_atoms": 0.562, "formation_energy_eV_per_atom": -0.393, "structure_is_by_analogy": true}, {"formula": "Ag", "share_of_atoms": 0.25}, {"formula": "LiPb", "space_group": "Pm-3m", "share_of_atoms": 0.188, "formation_energy_eV_per_atom": -0.319, "structure_is_from": "the Materials Project"}], "energy_above_that_mixture_meV_per_atom": -15}, "measured": ["Measured at an unlisted temperature: a = 6.678 Å (Zeitschrift für Metallkunde 59, 47, 1968; COD 1509444). The relaxed volume is 0.5% larger.", "Measured: volume 18.61 Å³/atom (diffraction)."], "notes_on_the_results": {"notes": ["Learned potentials relaxed some other structures of this formula and put them higher, and DFT didn't calculate them, so one may still be lower. The nearest are in space groups R-3m and Fm-3m, and are estimated to lie about 10 and 40 meV per atom higher.", "The relaxed crystal is itself among the listed phases, one from the Materials Project, and the Materials Project or the COD lists a sample in its space group.", "No moments survive from a start with parallel spins."]}, "run_times": {"relaxation_and_ground_state": ["r²SCAN single point, 3 runs (4 atoms): from 5 s (432 k-points, light settings) to 6 s (432 k-points, spin-polarised, light settings) on 4 vCPUs (AMD EPYC), summing to 17 s.", "r²SCAN relaxation, 2 runs (4 atoms, 4 steps): 7 s (8×8×8 k-mesh) and 16 s (14×14×14 k-mesh) on 4 vCPUs (AMD EPYC).", "r²SCAN single point with band energies (4 atoms, 9×9×9 k-mesh, bands at 108 k-points): 9 s on 4 vCPUs (AMD EPYC).", "r²SCAN single point with density of states (4 atoms, 12×12×12 k-mesh): 8 s on 4 vCPUs (AMD EPYC).", "r²SCAN+SOC single point with density of states (4 atoms, 12×12×12 k-mesh): 7 s on 16 vCPUs (AMD EPYC).", "Together these used 5.7 vCPU-minutes."]}}